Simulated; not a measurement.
{"formula": "SbTeI", "space_group": "C2/m", "property": "Seebeck coefficient against doping and temperature", "of": {"carriers": "holes"}, "method": {"name": "Boltzmann equation at a constant relaxation time, on r²SCAN's bands with spin–orbit coupling and without rVV10", "program": "The DFT code and BoltzTraP2 26.3.1", "known_error": "In our tests on 18 doped crystals with gaps under 1 eV in r²SCAN, it missed 76 measured coefficients by 24 μV/K in the median, and nine in ten by under 100."}, "notes": ["BoltzTraP2 interpolated the bands from 271 k-points that symmetry leaves distinct, and misses further points near the edges by about 2 meV.", "Each mass is that of one parabolic band with as many holes and the same conductivity or Seebeck coefficient. Those are of the holes alone, and count the undoped crystal's own among them.", "The values without an axis are for grains of all orientations side by side. In so low a symmetry the axes are the conductivity's principal ones, which are found anew at each doping and temperature.", "While one sign of carrier conducts, the coefficient depends on how the relaxation time changes with energy, and not on its length. The second set of values has scattering in proportion to the density of states, which in doped crystals missed measurements by more, nearly always falling short, and sometimes had the wrong sign.", "Doping only moves the Fermi level in the static crystal's bands, which is crude at 10²¹ per cm³. Phonon drag and polarons are left out, and whether the crystal can be so doped or so heated isn't calculated.", "The remaining notes are on the crystal's structure and ground state.", "With spin–orbit coupling a gap in r²SCAN+rVV10 is usually too narrow, so it needn't be nearer the real one than the gap without."], "caution": "Some of these results are doubtful; see the notes after them.", "values": {"net_doping_per_cm3": [1e+18, 1e+19, 1e+20, 1e+21], "seebeck_coefficient_microvolt_per_K": {"300 K": [542, 346, 169, 62], "600 K": [652, 459, 269, 116], "900 K": [38, 499, 330, 156]}, "seebeck_coefficient_with_scattering_by_density_of_states_microvolt_per_K": {"300 K": [469, 275, 108, 27], "600 K": [555, 382, 195, 66], "900 K": [-395, 320, 255, 101]}, "seebeck_coefficient_by_axis_microvolt_per_K": {"best conducting": {"300 K": [545, 349, 170, 60], "600 K": [650, 454, 263, 110], "900 K": [-101, 508, 322, 147]}, "second": {"300 K": [532, 337, 167, 81], "600 K": [669, 480, 293, 142], "900 K": [142, 514, 360, 182]}, "third": {"300 K": [547, 350, 169, 31], "600 K": [634, 442, 247, 72], "900 K": [172, 453, 293, 115]}}, "conductivity_over_relaxation_time_1e18_per_ohm_m_s": {"300 K": [0.027, 0.27, 2.4, 19], "600 K": [0.022, 0.22, 2.1, 18], "900 K": [0.055, 0.2, 1.9, 17]}, "conductivity_over_relaxation_time_by_axis_1e18_per_ohm_m_s": {"best conducting": {"300 K": [0.038, 0.37, 3.4, 27], "600 K": [0.03, 0.3, 2.9, 25], "900 K": [0.075, 0.27, 2.6, 23]}, "second": {"300 K": [0.024, 0.24, 2.0, 20], "600 K": [0.021, 0.2, 2.0, 21], "900 K": [0.054, 0.21, 2.1, 21]}, "third": {"300 K": [0.019, 0.18, 1.7, 10], "600 K": [0.015, 0.15, 1.4, 9.0], "900 K": [0.036, 0.12, 1.1, 8.0]}}, "undoped_seebeck_coefficient_microvolt_per_K": {"600 K": -421, "900 K": -271}, "undoped_seebeck_coefficient_with_scattering_by_density_of_states_microvolt_per_K": {"600 K": -676, "900 K": -456}, "undoped_seebeck_coefficient_by_axis_microvolt_per_K": {"best conducting": {"600 K": -566, "900 K": -363}, "second": {"600 K": -444, "900 K": -316}, "third": {"600 K": 122, "900 K": 99}}, "undoped_conductivity_over_relaxation_time_1e18_per_ohm_m_s": {"600 K": 0.0027, "900 K": 0.065}, "undoped_conductivity_over_relaxation_time_by_axis_1e18_per_ohm_m_s": {"best conducting": {"600 K": 0.0041, "900 K": 0.099}, "second": {"600 K": 0.0028, "900 K": 0.063}, "third": {"600 K": 0.0012, "900 K": 0.032}}, "undoped_carriers_of_each_sign_per_cm3": {"600 K": 2.7e+16, "900 K": 7.7e+17}, "fermi_level_below_the_valence_band_top_eV": {"300 K": [-0.1, -0.04, 0.04, 0.18], "600 K": [-0.26, -0.14, -0.02, 0.17], "900 K": [-0.42, -0.27, -0.09, 0.14]}, "conductivity_mass_in_electron_masses": {"300 K": [1.1, 1.1, 1.2, 1.5], "600 K": [1.3, 1.3, 1.3, 1.6], "900 K": [1.4, 1.4, 1.5, 1.6]}, "seebeck_mass_in_electron_masses": {"300 K": [1.5, 1.5, 1.6, 2.1], "600 K": [1.8, 1.8, 1.8, 2.2], "900 K": [2.0, 2.0, 2.0, 2.2]}, "highest_power_factor_over_relaxation_time_1e10_W_per_m_K2_s": {"300 K": 8.1, "600 K": 24, "900 K": 43}, "doping_at_that_power_factor_per_cm3": {"300 K": 7e+20, "600 K": 9e+20, "900 K": 1e+21}, "seebeck_coefficient_at_that_power_factor_microvolt_per_K": {"300 K": 79, "600 K": 122, "900 K": 156}, "with_a_coefficient_of_at_least_100_microvolt_per_K": {"highest_power_factor_over_relaxation_time_1e10_W_per_m_K2_s": {"300 K": 7.6}, "doping_at_that_power_factor_per_cm3": {"300 K": 4e+20}, "seebeck_coefficient_at_that_power_factor_microvolt_per_K": {"300 K": 101}}, "gap_of_these_bands_eV": 0.81}, "structure": {"cell": {"a": 13.865, "b": 4.251, "c": 9.355, "beta": 129.02}, "sites": [["Sb", "4i", 0.1322, 0, 0.2554], ["Te", "4i", 0.1761, 0, 0.5955], ["I", "4i", 0.4193, 0, 0.1359]], "relaxed_in": "r²SCAN+rVV10", "starting_structure": "a measured one from the Crystallography Open Database"}, "ground_state": {"method": "r²SCAN+rVV10", "program": "dft", "energy_above_hull_meV_per_atom": 0, "magnetic_order": "none"}, "notes_on_the_results": {"notes": ["The undoped crystal's own electrons and holes change the coefficient by 10 μV/K or more up to 10¹⁹ per cm³ at 900 K, and the second set's often at heavier doping and lower temperature too. Those values hang on the gap, and on giving electrons and holes the same relaxation time. r²SCAN usually makes a gap too narrow. HSE06 gives these bands a gap of 1.04 eV.", "The bands have a gap of 0.81 eV, against a gap of 0.94 eV without spin–orbit coupling.", "Within 0.3 eV of their top, the valence bands have maxima at a point near k = (0, 0.12, 0) (2 valleys) and at a point near k = (0.01, 0.22, −0.01) (2 valleys, 0.27 eV lower). Here k is in the reciprocal axes of the conventional cell. Valleys with a barrier of under 15 meV between them count as one.", "The undoped values hang on the gap, and the coefficient above all on the assumption that electrons and holes have the same relaxation time. At 600 K they hold only for a perfect crystal, since a real one's defects can outnumber so few carriers. At 300 K the gap is too wide for the sums to give them.", "The highest power factor is sought among the dopings of 10¹⁷ to 10²¹ per cm³ that give the coefficient the carriers' own sign, and leave the Fermi level within 0.5 eV of the gap. At 900 K it is still rising at one of those limits. At 300 K its coefficient is under 100 μV/K in size, so the carriers' own conduction of heat would leave a poor thermoelectric.", "The remaining notes are on the crystal's structure and ground state.", "At its size, the gap in r²SCAN+rVV10 is typically 20 to 40% too narrow, by our tests, and can be under half the real one."]}, "run_times": {"this_property": ["r²SCAN single point, 2 runs (6 atoms): 8 s (48 k-points) and 13 s (200 k-points) on 4 vCPUs (AMD EPYC).", "r²SCAN single point with band energies, 4 runs (6 atoms, 48 k-points): from 8 s (bands at 11 k-points) to 30 s (bands at 35 k-points) on 4 vCPUs, summing to 64 s.", "r²SCAN+SOC single point with band energies, 3 runs (6 atoms, 48 k-points): from 13 s (bands at 58 k-points) to 36 s (bands at 190 k-points) on 16 vCPUs (AMD EPYC), summing to 62 s.", "BoltzTraP2, band interpolation and Boltzmann transport (6 atoms, 8 bands, 271 irreducible k-points): 4 s on 4 vCPUs (AMD EPYC).", "BoltzTraP2, band interpolation and search for valleys (6 atoms, 8 bands, 271 irreducible k-points): 3 s on 4 vCPUs (AMD EPYC).", "Together these used 23 vCPU-minutes."]}}